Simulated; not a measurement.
{"formula": "AgZn3Ga", "space_group": "Cmcm", "property": "electric field gradients and quadrupole couplings", "method": {"name": "r²SCAN", "program": "dft", "known_error": "In our tests on 74 crystals, 83 quadrupole couplings of various elements lay typically 10% from the measured ones, and within 25% four times in five, though small ones can be far off."}, "notes": ["The gradients are for atoms at rest. Vzz is the tensor's principal value of largest size. A coupling is the size of eQVzz/h, for the isotope's tabulated quadrupole moment Q (Stone, IAEA, INDC(NDS)-0833, 2021). A site's number counts its element's sites in the structure's order."], "caution": "Some of these results are doubtful; see the notes after them.", "structure": {"cell": {"a": 4.363, "b": 12.018, "c": 5.974}, "sites": [["Ag", "4c", 0, 0.1218, 0.25], ["Zn", "4c", 0, 0.8792, 0.25], ["Zn", "8f", 0, 0.3125, 0.5011], ["Ga", "4c", 0, 0.4965, 0.25]], "relaxed_in": "r²SCAN", "starting_structure": "a calculated one from the Alexandria database"}, "values": {"sites": {"Ag": {"Vzz_1e21_V_per_m2": 1.09, "asymmetry": 0.01}, "Zn1": {"Vzz_1e21_V_per_m2": 1.72, "asymmetry": 0.33, "isotope": "67Zn", "quadrupole_coupling_size_MHz": 5.09, "highest_NQR_line_MHz": 1.49}, "Zn2": {"Vzz_1e21_V_per_m2": 3.15, "asymmetry": 0.16, "isotope": "67Zn", "quadrupole_coupling_size_MHz": 9.3, "highest_NQR_line_MHz": 2.77}, "Ga": {"Vzz_1e21_V_per_m2": 6.37, "asymmetry": 0.18, "Vzz_axis": "along c", "isotope": "69Ga", "quadrupole_coupling_size_MHz": 26.4, "highest_NQR_line_MHz": 13.2}}}, "ground_state": {"method": "r²SCAN", "program": "dft", "energy_above_hull_meV_per_atom": 54, "magnetic_order": "none"}, "notes_on_the_results": {"notes": ["By Löwdin's projections, Ga's p orbital along the axis of Vzz holds 0.81 electrons, and the two across it 1.15 each on average. These counts move charge from anions to cations, so they compare only between sites with like neighbours, and to about 0.03 electron. In our tests such counts followed large changes of a gradient, but not always those of about 10%.", "At Ag, Zn1 and Zn2, a coarser mesh of k-points may change the gradient by up to a quarter, or by 0.04 × 10²¹ V/m² where it is small.", "The remaining notes are on the crystal's structure and ground state.", "The crystal's relaxation began in space group P2_1/m with 10 atoms in the primitive cell, and ended within 0.03 Å of the higher symmetry of space group Cmcm."]}, "run_times": {"this_property": ["r²SCAN single point with electric field gradients, 2 runs (10 atoms): 27 s (1,232 k-points) and 38 s (2,464 k-points) on 16 vCPUs (AMD EPYC).", "r²SCAN single point (10 atoms, 560 k-points): 21 s on 16 vCPUs (AMD EPYC).", "Together these used 23 vCPU-minutes."]}}